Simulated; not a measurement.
{"formula": "BiSI", "space_group": "Pnma", "property": "an insulator's gap by self-consistent GW, the same whatever the starting functional", "method": {"name": "QSGW, starting from the crystal as relaxed in r²SCAN+rVV10", "program": "VASP 6.6.1; our DFT code", "as_run": ["QSGW, by VASP on top of our DFT code's G₀W₀, on the structure that r²SCAN+rVV10 relaxed in our DFT code, without spin–orbit coupling or phonons. Starting from HSE06, the levels and orbitals are iterated in both G and the screening."], "by_quantity": ["band gap, least direct gap: QSGW"], "in_general": "Quasiparticle self-consistent GW iterates the levels and orbitals until they reproduce themselves, so it doesn't depend on the starting functional. Its screening lacks the attraction between electrons and holes and is too weak, so its gaps were 0.55 eV wider than measured ones on average over 154 crystals (Großmann and colleagues, 2025). Spin–orbit coupling and phonons, which both narrow gaps, are left out. Our DFT code calculates the first step and VASP the further cycles. Our own scripts extrapolate the first step in plane waves and k-points, add the cycles' change, corrected for their coarse mesh, and interpolate onto denser bands."}, "notes": ["QSGW, by VASP on top of our DFT code's G₀W₀, on the structure that r²SCAN+rVV10 relaxed in our DFT code, without spin–orbit coupling or phonons. Starting from HSE06, the levels and orbitals are iterated in both G and the screening."], "structure": {"cell": {"a": 8.578, "b": 4.174, "c": 10.357}, "sites": [["Bi", "4c", 0.1298, 0.25, 0.1232], ["S", "4c", 0.3409, 0.25, 0.4521], ["I", "4c", 0.5094, 0.25, 0.8287]], "relaxed_in": "r²SCAN+rVV10", "starting_structure": "a measured one from the Crystallography Open Database"}, "values": {"band_gap_by_QSGW_in_eV": 3.0, "least_direct_gap_by_QSGW_in_eV": 3.01}, "notes_on_the_results": {"notes": ["Band gap by QSGW: 3.00 eV, indirect, from a point near k = (0, 0, 0.41) to a point near k = (0.25, 0, 0.42). At their nearest, the two edges' k-points lie 0.18 Å⁻¹ apart. The least direct gap is 3.01 eV, at a point near k = (0.21, 0, 0.4). Other k-points, in another valley or along a flat band, lie so near an edge in energy that whether the gap is direct is too close to tell. Taken at face value, the valence band is about as high at a point near k = (0, 0.2, 0) as at a point near k = (0, 0, 0.41). Here k is in the reciprocal axes of the conventional cell.", "Between the two edge states HSE06 gives a gap of 2.47 eV, one step of GW from it gives 2.80 and QSGW gives 3.00.", "Spin–orbit coupling narrows r²SCAN's gap by 0.76 eV, which isn't included."], "on_the_method": {"caveats": ["The numerical error is about ±0.14 eV, its largest part from interpolating between the mesh's k-points."], "uncertainty_of_the_calculation": {"band gap": "0.14 eV"}}}, "run_times": {"this_calculation": ["Our DFT code, G₀W₀@HSE06 quasiparticle energies with their ground state (12 atoms, 8 k-points, 918 bands, 100 eV screening cutoff): 93 s on 4 vCPUs (AMD EPYC).", "Our DFT code, G₀W₀@HSE06 quasiparticle energies with their ground state (12 atoms, 20 k-points, 918 bands, 100 eV screening cutoff): 50 s on 16 vCPUs (AMD EPYC).", "Our DFT code, G₀W₀@r²SCAN quasiparticle energies with their ground state, 3 runs (12 atoms, 2 k-points): from 12 s (918 bands, 100 eV screening cutoff) to 95 s (1,877 bands, 165 eV screening cutoff) on 4 vCPUs, summing to 2.5 min.", "Our DFT code, G₀W₀@r²SCAN quasiparticle energies with their ground state (12 atoms, 2 k-points, 3,622 bands, 260 eV screening cutoff): 67 s on 16 vCPUs (AMD EPYC).", "Our DFT code, r²SCAN+rVV10 single point with band energies, 2 runs (12 atoms, 36 k-points): 7 s (bands at 1 k-point) and 22 s (bands at 9 k-points) on 4 vCPUs (Intel Xeon).", "Our DFT code, r²SCAN single point, 2 runs (12 atoms): 9 s (36 k-points) and 15 s (120 k-points) on 4 vCPUs (AMD EPYC).", "Our DFT code, r²SCAN single point with band energies, 2 runs (12 atoms, 36 k-points): 9 s (bands at 67 k-points) and 10 s (bands at 49 k-points) on 16 vCPUs (AMD EPYC).", "Our DFT code, r²SCAN single point with band energies, 3 runs (12 atoms, 36 k-points): from 10 s (bands at 5 k-points) to 12 s (bands at 20 k-points) on 4 vCPUs, summing to 34 s.", "Our DFT code, r²SCAN+SOC single point with band energies (12 atoms, 36 k-points, with a search for the band edges over many further k-points): 13 s on 16 vCPUs (AMD EPYC)."]}}